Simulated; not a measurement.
{"formula": "MnPd2Zn", "space_group": "Pmmm", "property": "magnetic moments under pressure", "method": {"name": "r²SCAN, from cells of slightly less and more volume with the shape and atoms relaxed, at 0 K", "program": "dft", "known_error": "In our tests of r²SCAN on three strongly magnetic metals, the net moment's fall with pressure was within 12% of the measured one in two of them, but three times too small in YFe₂, and in 29 crystals whose d ln m/d ln V was 1 or more, another meta-GGA found no magnetic order in half, and typically differed by a factor of two in the rest."}, "notes": ["The remaining notes are on the crystal's structure and ground state.", "r²SCAN can give a metal moments that are too large, or that the real one lacks, and can choose the wrong order."], "caution": "The crystal's structure or ground state is in some doubt; see the notes after the results.", "values": {"log_moment_slope_with_log_volume": 0.35, "hydrostatic_bulk_modulus_GPa": 149}, "structure": {"cell": {"a": 2.873, "b": 3.472, "c": 5.756}, "sites": [["Mn", "1a", 0, 0, 0], ["Pd", "2t", 0.5, 0.5, 0.2534], ["Zn", "1c", 0, 0, 0.5]], "relaxed_in": "r²SCAN", "starting_structure": "a calculated one from the Alexandria database"}, "ground_state": {"method": "r²SCAN", "program": "dft", "energy_above_hull_meV_per_atom": 8, "magnetic_order": "antiferromagnetic"}, "notes_on_the_results": {"notes": ["With 2% less and more volume (steps of 0.02 in ln V), and the shape and atoms relaxed, in the same magnetic order, the pressure changes by +3.14 and −2.83 GPa, which is a bulk modulus of 149 GPa. Each 1% of volume changes a by 0.36%, b by 0.30% and c by 0.35%.", "The integral of the spin density's size, which is 1.14 μB per atom, changes by −0.71% when squeezed and by +0.68% when stretched, so d ln m/d ln V is 0.35.", "The remaining notes are on the crystal's structure and ground state.", "The crystal's relaxation began in space group P4/mmm with 4 atoms in the primitive cell, and didn't keep that symmetry.", "Against the structure on which the magnetic orders were first compared, the lowest one's relaxation strains the crystal by up to 9.9%."]}, "run_times": {"this_property": ["r²SCAN relaxation in a fixed cell, 8 runs (8 atoms, 720 k-points, spin-polarised): from 14 s (1 step) to 39 s (3 steps) on 16 vCPUs, summing to 2.9 min."]}}